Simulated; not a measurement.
{"formula": "Y2Se3", "space_group": "Fddd", "property": "surface energy and band edges", "of": {"face": "(0 1 0)", "termination": "Y2Se3, with Y2Se3 at 2.86 Å beneath it as cut"}, "method": {"name": "r²SCAN+rVV10 on a slab, with HSE06 for the band edges that are marked so", "program": "dft", "known_error": "In our tests on ten faces, ionisation energies were on average 0.4 eV off in HSE06 and 0.8 in r²SCAN, and up to 1.1 and 1.7 too low (MgO), and seven faces' affinities 0.3 and 0.4 eV off on average, and up to 0.9 and 1.2; the surface energy is untested."}, "notes": ["The band edges are the crystal's own, and leave out the face's states in the gap.", "The cut breaks 8.0 Y–Se (2.84 to 2.87 Å) bonds per nm², for the two new faces together.", "The slab is bare and stoichiometric. A learned potential (PET-OMat) chose its cut and starting positions, from which r²SCAN+rVV10 relaxed it, with its middle held. A reconstruction may have been missed.", "The remaining notes are on the crystal's structure and ground state.", "The gap in r²SCAN+rVV10 is typically 20 to 30% too narrow, by our tests."], "values": {"surface_energy_J_per_m2": 0.61, "ionisation_energy_eV": 5.58, "electron_affinity_eV": 3.94, "ionisation_energy_hse06_eV": 5.82, "electron_affinity_hse06_eV": 3.74, "gap_at_face_eV": 1.51, "filled_surface_states_above_valence_top_eV": 0.14, "tensile_surface_stress_averaged_over_directions_N_per_m": 0.7, "outer_atoms_move_out_from_slab_middle_A": {"Se": {"least": -0.01, "greatest": 0.39}, "Y": -0.12}}, "structure": {"origin_choice": 2, "cell": {"a": 8.176, "b": 11.46, "c": 24.404}, "sites": [["Y", "16g", 0.125, 0.125, 0.0409], ["Y", "16g", 0.125, 0.125, 0.3779], ["Se", "16e", 0.368, 0.125, 0.125], ["Se", "32h", 0.1178, 0.3729, 0.2063]], "relaxed_in": "r²SCAN+rVV10", "starting_structure": "a calculated one from the Materials Project", "slab": {"atoms": 60, "thickness_A": 17.2, "surface_cell": {"a": 8.18, "b": 12.87, "gamma": 108.5}}}, "ground_state": {"method": "r²SCAN+rVV10", "program": "dft", "energy_above_hull_meV_per_atom": 0, "magnetic_order": "none"}, "run_times": {"this_property": ["The learned potential PET-OMat, first guess at the structure, which DFT may not use (20 atoms): 13 s on 4 vCPUs (Intel Xeon).", "The learned potential PET-OMat, screening and relaxations of candidate slabs, 3 runs (at most 128 atoms): from 44 s (1 face) to 7.1 min (15 faces) on 16 vCPUs, summing to 8.7 min.", "r²SCAN+rVV10 relaxation in a fixed cell (40 atoms, 4 k-points, cell with vacuum, 4 steps): 2.8 min on 4 vCPUs (Intel Xeon Platinum 8488C).", "r²SCAN+rVV10 relaxation in a fixed cell (80 atoms, 2 k-points, cell with vacuum, 4 steps): 48 s on 16 vCPUs (AMD EPYC).", "r²SCAN+rVV10 single point, 4 runs: from 36 s (20 atoms, 36 k-points) to 98 s (40 atoms, 6 k-points, cell with vacuum) on 4 vCPUs, summing to 3.9 min.", "r²SCAN+rVV10 single point (80 atoms, 4 k-points, cell with vacuum): 61 s on 16 vCPUs (AMD EPYC).", "r²SCAN+rVV10 relaxation in a fixed cell, 4 runs (cell with vacuum): from 8 s (20 atoms, 9 k-points, 4 steps) to 69 s (120 atoms, 2 k-points, 4 steps) on 16 vCPUs, summing to 2.6 min.", "r²SCAN+rVV10 single point, 4 runs (cell with vacuum): from 13 s (80 atoms, 2 k-points) to 72 s (120 atoms, 4 k-points) on 16 vCPUs, summing to 2.3 min.", "r²SCAN+rVV10 single point, 3 runs (cell with vacuum): from 19 s (20 atoms, 4 k-points) to 29 s (40 atoms, 2 k-points) on 4 vCPUs (Intel Xeon), summing to 72 s.", "r²SCAN+rVV10 single point with band energies, 3 runs (cell with vacuum): from 22 s (40 atoms, 9 k-points, bands at 20 k-points) to 2.0 min (120 atoms, 4 k-points, bands at 12 k-points) on 16 vCPUs (AMD EPYC), summing to 3.1 min.", "r²SCAN+rVV10 single point with band energies, 2 runs (20 atoms, bands at 1 k-point): 12 s (15 k-points) and 20 s (25 k-points) on 4 vCPUs (Intel Xeon).", "HSE06 single point with band energies (20 atoms, 25 k-points, bands at 1 k-point): 35 s on 32 vCPUs (AMD EPYC).", "HSE06 single point, 3 runs (cell with vacuum): from 10 s (20 atoms, 4 k-points) to 6.3 min (80 atoms, 2 k-points) on 16 vCPUs, summing to 7.8 min.", "Together these used 7.9 vCPU-hours.", "These runs were for 3 cuts of its faces together."]}}